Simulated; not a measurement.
{"formula": "YCu2Si2", "space_group": "I4/mmm", "property": "vacancy", "of": {"defect": "Si vacancy", "charge": 0}, "method": {"name": "r²SCAN supercell, relaxed in a fixed cell", "program": "dft", "known_error": "In 25 pure metals the vacancy's energy was 0.3 eV from the measured one on average and up to 1.1 eV off; no alloy or metallic compound was checked, and of magnetic compounds only two oxides, whose O vacancies were 0.3 and 0.9 eV too high."}, "notes": ["It is in a supercell of 60 atoms that repeats every 9.9 Å.", "In the compound the chemical potential of Si is at most its element's, and wherever it is lower, the vacancy costs less by as much."], "caution": "Some of these results are doubtful; see the notes after them.", "structure": {"cell": {"a": 3.963, "c": 9.922}, "sites": [["Y", "2a", 0, 0, 0], ["Cu", "4d", 0, 0.5, 0.25], ["Si", "4e", 0, 0, 0.3816]], "relaxed_in": "r²SCAN", "starting_structure": "a calculated one from the Materials Project"}, "values": {"formation_energy_with_its_atom_put_in_its_element_eV": 2.32, "the_same_with_no_atom_moved_eV": 2.43, "element_as": "Si (space group Fd-3m)", "change_of_net_moment_muB": 0.0}, "ground_state": {"method": "r²SCAN", "program": "dft", "energy_above_hull_meV_per_atom": 0, "magnetic_order": "none"}, "notes_on_the_results": {"notes": ["The energy with no atom moved is rough, since it adds the gain by relaxing as found on the relaxation's coarser k-points.", "Relaxing moves the nearest atoms: 1 Si by 0.10 Å inwards; 4 Cu by 0.04 Å inwards.", "The final run's finer k-points lowered the vacancy's energy by 0.23 eV, which is included. A learned potential (PET-OMat) gave DFT its first guess, and found no other low minimum by pushing the atoms around this vacancy."]}, "run_times": {"this_property": ["The learned potential PET-OMat, relaxations of a supercell with a vacancy (59 atoms, 1 defect position): 30 s on 16 vCPUs (AMD EPYC).", "r²SCAN relaxation in a fixed cell, 2 runs (16 k-points, 4 steps): 27 s (60 atoms) and 29 s (59 atoms) on 16 vCPUs (AMD EPYC).", "r²SCAN single point, 4 runs (59 atoms): from 18 s (16 k-points) to 93 s (144 k-points) on 16 vCPUs (AMD EPYC), summing to 3.2 min.", "r²SCAN single point, 2 runs (5 atoms): 7 s (192 k-points) and 13 s (1,728 k-points) on 4 vCPUs (Intel Xeon).", "Together these used 75 vCPU-minutes.", "Its runs, timed or not, include those on the perfect crystal, but not any shared ones behind its element's energy."]}}